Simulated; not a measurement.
{"property": "XPS core-level shifts at a defect", "host": "wurtzite ZnO", "formula": "ZnO", "space_group": "P6_3mc", "defect": "In on a site of Zn next to N on a site of O", "symbol": "In_Zn–N_O(0)", "charge": 0, "series": ["Core-level shifts of N in wurtzite ZnO", "Core-level shifts of In in wurtzite ZnO", "Core-level shifts of the host's atoms around a guest on a site of Zn next to N on a site of O in wurtzite ZnO"], "method": "Every value is calculated by DFT, and not measured, in the plane-wave PAW program VASP 6.6.1. The cell has 140 sites, on a lattice from r²SCAN in our DFT code, with one mean-value k-point, a cutoff of 410 eV, a finer grid for the density than usual and the PAW files In_d, N, O and Zn. The start is the lowest state of this charge in an earlier search of many sites, shapes and spins, in r²SCAN and HSE06. Its relaxation is in the meta-GGA r²SCAN, as a closed shell. That state's bonds, charges and core levels are used to choose at most three atoms, within 5.5 Å of the defect. On that structure, r²SCAN, the screened hybrid HSE06 and the GGA PBEsol give each one's binding energy as the difference of two total energies (ΔSCF), without and with a whole core hole. Its electron leaves the cell, the valence electrons relax, and the atoms and the other core electrons are held. The hole has no spin, and there is no spin–orbit coupling. Such an energy holds a constant of the PAW file, so only its shift is given, from a reference in the same supercell. Our own code aligns each cell with the perfect one by its far atoms' core levels, and takes out the potential of a charged defect's images, as Kumagai and Oba's point charges (Phys. Rev. B 89, 195205) in the crystal's calculated static permittivity. Bader charges are from critic2, with the smooth valence density summed in the whole density's basins, so they can differ from all-electron ones. The warm-ups start from neutral atoms' density, which in a charged cell draws a harmless warning from VASP's mixer (BRMIX).", "definitions": "A positive shift is to a higher binding energy. It's that between two peaks of one sample, with one Fermi level, in the limit of few defects. A defect that moves the Fermi level also moves all the peaks together, which isn't counted. A charged defect's own potential is counted, with no screening by free carriers or by a nearby defect of the other sign. The initial-state part is from the Kohn–Sham core level in the ground state, and the screening part is the rest, which is negative where the electrons screen the hole better than at the reference. The final state is the one that an SCF with a closed shell reached, and there are no satellites, widths or intensities. Few atoms lie beside a dilute defect, so a shift doesn't show that its peak could be seen. A small v is a vacancy.", "lab_check": "This method missed its lab check, whose mark was a mean miss of 25%. On 36 shifts of a host's atom with one or two known bonds changed, r²SCAN's mean miss was 0.63 eV, or 56% of the measured shifts' mean size (59% in HSE06 and 52% in PBEsol). Of the 34 that were measured at 0.3 eV or more, it gave 33 the right sign and 1 almost no shift, but it gave the smaller shift of Si–H in silicon the wrong sign. All are lines of O, C, Si, Ge or As, so no metal's line was checked, and none was measured at a lone defect in a bulk crystal. They are of the same bond at a surface, at an interface or in a film, where its strain, screening and charge differ. Our shift was too large in 13 of the 14 where our defect was charged (mostly O–H), and too small in 15 of the 22 where it was neutral. On 6 shifts between two forms of a guest, mostly in heavily doped or implanted samples, r²SCAN's mean miss was 2.55 eV (89%), with every sign right. Most of that miss is from two shifts in SiO₂ between forms of opposite charge, which it made about 2.5 times too large.", "known_error": "In our tests in r²SCAN, a cell about twice as large moved 35 shifts at 16 charged defects by a mean 0.02 eV (1.5% of their mean size) and at most 0.08, and 12 shifts at 6 neutral ones by a mean 0.04 eV (6%) and at most 0.15, at a deep defect in silicon. A cutoff of 600 eV with harder PAW files for the light elements moved 20 shifts by a mean 0.01 eV (0.7%). Like atoms' core levels in the perfect cells differ by up to 0.04 eV, and mostly by under 0.01, so a shift of under 0.1 eV means little. Searching 61 defects again, with three times the random moves, found a lower state at 7 of their 183 stable charges (4%).", "lines": [{"line": "N 1s", "atom": "N1", "which": "the defect's own N", "neighbours_in_r²SCAN": "3 Zn at 1.93 Å and 1 In at 2.04 Å", "Bader_charge_in_r²SCAN_e": -1.48, "against": "the line of N_O(-1) in the same crystal", "shift_eV": {"r²SCAN": 0.92, "HSE06": 1.02, "PBEsol": 0.85}, "agreement_between_methods": "The three methods agree on the sign. They span 0.17 eV, or 18% of their mean size.", "parts_in_r²SCAN_eV": {"initial_state": 0.93, "screening": -0.01}, "alignment_and_images_included_in_r²SCAN_eV": 0.49, "reference_sites_in_r²SCAN": [{"neighbours": "4 Zn at 1.91 Å", "Bader_charge_e": -1.48}]}, {"line": "In 3d", "atom": "In2", "which": "the defect's own In", "neighbours_in_r²SCAN": "1 N at 2.04 Å and 3 O at 2.09 Å", "Bader_charge_in_r²SCAN_e": 1.69, "against": "the line of In_Zn(+1) in the same crystal", "shift_eV": {"r²SCAN": -1.02, "HSE06": -1.09, "PBEsol": -0.93}, "agreement_between_methods": "The three methods agree on the sign. They span 0.16 eV, or 16% of their mean size.", "parts_in_r²SCAN_eV": {"initial_state": -0.89, "screening": -0.13}, "alignment_and_images_included_in_r²SCAN_eV": -0.36, "reference_sites_in_r²SCAN": [{"neighbours": "4 O at 2.06 to 2.07 Å", "Bader_charge_e": 1.8}]}, {"line": "Zn 2p", "atom": "Zn4", "which": "the Zn whose bonds the defect changes most, or one of several such, which is on or near a site of its own, 1.9 Å from the nearest part of the defect", "neighbours_in_r²SCAN": "1 N at 1.93 Å and 3 O at 1.99 to 2.00 Å", "Bader_charge_in_r²SCAN_e": 1.21, "against": "the line of Zn in the perfect crystal", "shift_eV": {"r²SCAN": -0.44, "HSE06": -0.48, "PBEsol": -0.38}, "agreement_between_methods": "The three methods agree on the sign. They span 0.10 eV, or 23% of their mean size.", "parts_in_r²SCAN_eV": {"initial_state": -0.16, "screening": -0.28}, "alignment_and_images_included_in_r²SCAN_eV": 0.13, "reference_sites_in_r²SCAN": [{"neighbours": "4 O at 1.97 to 1.98 Å", "Bader_charge_e": 1.27}]}], "structure_in_r²SCAN": {"shape": "One N lies on a 4-fold site of O, with 3 Zn at 1.93 Å and 1 In at 2.04 Å. One In lies on a 4-fold site of Zn, with 1 N at 2.04 Å and 3 O at 2.09 Å. Those two atoms are 2.04 Å apart.", "largest_force_eV_per_Å": 0.02, "triplet_above_the_closed_shell_at_this_structure_and_k_point_eV": 1.92, "nearest_and_most_shifted_atoms": {"columns": "atom, x, y and z (Å from the defect's middle), Bader charge (e), and initial-state shift (eV; In 3d, N 1s, O 1s and Zn 2p) from its own site in the perfect crystal, or for one of the defect's own atoms from its reference", "rows": ["N1 0.000 0.000 1.021 -1.48 +0.93", "In2 0.000 0.000 -1.021 +1.69 -0.89", "Zn3 -0.001 -1.853 1.566 +1.21 -0.16", "Zn4 -1.602 0.929 1.572 +1.21 -0.16", "Zn5 1.602 0.929 1.572 +1.21 -0.16", "O6 1.691 0.980 -1.772 -1.27 +0.30", "O7 -1.692 0.980 -1.772 -1.27 +0.31", "O8 -0.001 -1.954 -1.776 -1.27 +0.31", "Zn9 -0.002 -0.001 4.106 +1.28 -0.09", "O10 -0.002 -1.896 3.557 -1.27 -0.14", "O11 1.639 0.955 3.561 -1.27 -0.14", "O12 -1.640 0.955 3.561 -1.27 -0.13", "O13 3.253 0.014 0.904 -1.27 -0.07", "O14 -3.254 0.013 0.904 -1.27 -0.07", "O15 1.640 2.819 0.910 -1.27 -0.07", "O16 -1.641 2.819 0.910 -1.27 -0.07", "O17 -0.001 0.004 -4.290 -1.28 +0.16"]}, "references": {"In_Zn(+1)": "One In lies on a 4-fold site of Zn, with 4 O at 2.06 to 2.07 Å.", "N_O(-1)": "One N lies on a 4-fold site of O, with 4 Zn at 1.91 Å."}, "primitive_cell_Å": ["3.2354 0.0000 0.0000", "-1.6177 2.8020 0.0000", "0.0000 0.0000 5.2115"], "supercell_matrix": [[2, 4, -1], [1, -3, -1], [-4, -3, -1]], "nearest_image_Å": 12.4}, "run_times": ["r²SCAN relaxation in VASP, with core levels and a triplet's single point, 3 runs (140 atoms): 555 to 754 s each on 16 vCPUs (AMD EPYC).", "r²SCAN relaxation of the perfect cell in VASP, with core levels (140 atoms): 606 s on 16 vCPUs (AMD EPYC).", "r²SCAN single point in VASP, and its Bader charges in critic2, 4 runs (140 atoms): 384 to 571 s each on 16 vCPUs (AMD EPYC, Intel Xeon).", "r²SCAN single points without a core hole and with each, in VASP, from a semilocal warm-up, 5 runs (140 atoms): 648 to 2,375 s each on 16 vCPUs (AMD EPYC).", "HSE06 single point without a core hole, in VASP, from a semilocal warm-up, 4 runs (140 atoms): 999 to 2,301 s each on 16 vCPUs (AMD EPYC, Intel Xeon).", "HSE06 single point with a core hole, in VASP, from a semilocal warm-up, 7 runs (140 atoms): 1,057 to 1,996 s each on 16 vCPUs (AMD EPYC, Intel Xeon).", "PBEsol single points without a core hole and with each, in VASP, from a semilocal warm-up, 5 runs (140 atoms): 468 to 1,006 s each on 16 vCPUs (AMD EPYC).", "PBEsol single point without a core hole, in VASP, from a semilocal warm-up (140 atoms): 241 s on 16 vCPUs (AMD EPYC)."]}